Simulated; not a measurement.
{"formula": "Mg3IrSi3", "space_group": "C2/m", "property": "relaxed structure and formation energy", "method": {"name": "r²SCAN", "program": "dft", "known_error": "On alloys and other crystals with few anions or none in our tests, it missed measured formation enthalpies by 0.05 eV per atom and volumes by 1.5% on average. Its competing phases and elements may have used any of our builds. Put on one zero, their energies agreed within 0.13 meV per atom in nine of ten, but about one magnetic run in fifty ended in another state."}, "notes": ["A learned potential took the relaxation's first steps, and DFT finished it. No distortion of lower symmetry was looked for, except any that an order of spins or orbitals brings, so the crystal may be unstable against one.", "The values with spin–orbit coupling rest on a further run, with no atom moved. All the others leave it out.", "The hull is built from a list of measured and predicted phases of these elements, in the same method. Most of those were relaxed by a learned potential and then loosely by DFT, which in a few left the potential's cell as it was.", "In our tests the cohesive energies of 22 transition metals missed by 0.4 eV per atom on average, and a compound carries its elements' errors in proportion.", "The states at the Fermi level are averaged over about 0.1 eV.", "A label such as Mg1 counts that element's sites, in the structure's order.", "The formation energy is relative to hcp Mg, fcc Ir and diamond Si.", "Our list of phases has no other structure of this formula, so none was compared."], "values": {"formation_energy_eV_per_atom": -0.364, "energy_above_hull_meV_per_atom": 48, "cohesive_energy_eV_per_atom": 4.12, "band_gap_eV": 0.0, "states_at_fermi_level_per_eV_per_atom": 0.27, "unenhanced_sommerfeld_coefficient_mJ_per_K2_per_mol_of_atoms": 0.64, "density_g_per_cm3": 4.78, "volume_Å3_per_atom": 17.34, "magnetic_order": "none", "formation_energy_with_spin_orbit_eV_per_atom": -0.357, "band_gap_with_spin_orbit_eV": 0.0, "states_at_fermi_level_with_spin_orbit_per_eV_per_atom": 0.27, "dimensions_of_bonding": 3, "is_polar": false, "nearest_neighbours_Å": {"Si–Si": 2.36, "Ir–Si": 2.39, "Mg–Si": 2.72, "Mg–Ir": 2.76}, "neighbours": {"Mg1": "4 Ir (1 at 2.76, 2 at 2.88 and 1 at 3.13 Å), 7 Si at 2.83 to 3.10 Å and 4 Mg (1 at 3.26, 2 at 3.37 and 1 at 3.40 Å)", "Mg2": "7 Si at 2.72 to 2.91 Å and 4 Mg (1 at 3.36, 1 at 3.45 and 2 at 3.46 Å)", "Mg3": "6 Si at 2.77 to 2.96 Å, 2 Ir at 2.87 Å and 6 Mg at 3.26 to 3.46 Å", "Ir": "4 Si (3 at 2.39 and 1 at 2.47 Å) and 6 Mg at 2.76 to 3.13 Å", "Si1": "3 Ir (2 at 2.39 and 1 at 2.47 Å), 1 Si at 2.42 Å and 6 Mg at 2.82 to 3.10 Å", "Si2": "2 Si at 2.36 and 2.37 Å (108° apart) and 7 Mg at 2.72 to 2.96 Å", "Si3": "1 Si at 2.37 Å, 1 Ir at 2.39 Å (Si–Si–Ir 112°) and 7 Mg (1 at 2.77, 4 at 2.83 and 2 at 2.87 Å)"}, "shortest_distances_of_other_pairs_Å": {"Ir–Ir": 3.49}, "lowest_mixture_of_other_formulas": [{"formula": "Mg2Si", "space_group": "Fm-3m", "share_of_atoms": 0.429, "formation_energy_eV_per_atom": -0.204, "structure_is_from": "the Materials Project"}, {"formula": "MgIrSi", "space_group": "Pnma", "share_of_atoms": 0.429, "formation_energy_eV_per_atom": -0.757, "structure_is_from": "OQMD"}, {"formula": "Si", "share_of_atoms": 0.143}], "energy_above_that_mixture_meV_per_atom": 48}, "structure": {"cell": {"a": 9.593, "b": 4.049, "c": 13.198, "beta": 108.74}, "sites": [["Mg", "4i", 0.0259, 0, 0.3786], ["Mg", "4i", 0.1045, 0, 0.9153], ["Mg", "4i", 0.2509, 0, 0.2388], ["Ir", "4i", 0.2557, 0, 0.6091], ["Si", "4i", 0.3667, 0, 0.4645], ["Si", "4i", 0.3923, 0, 0.9251], ["Si", "4i", 0.4635, 0, 0.7686]], "relaxed_in": "r²SCAN", "before_relaxation": {"source": "a calculated one from the Alexandria database", "space_group": "C2/m", "cell": {"a": 9.582, "b": 4.061, "c": 13.363, "beta": 108.31}, "sites": [["Mg", "4i", 0.0268, 0, 0.3786], ["Mg", "4i", 0.104, 0, 0.9154], ["Mg", "4i", 0.2523, 0, 0.2382], ["Ir", "4i", 0.2565, 0, 0.6122], ["Si", "4i", 0.3657, 0, 0.4652], ["Si", "4i", 0.3916, 0, 0.9257], ["Si", "4i", 0.464, 0, 0.7702]]}}, "notes_on_the_results": {"notes": ["The relaxed crystal is itself among the listed phases, one from Alexandria.", "No lower state came from starting with parallel or opposed spins.", "Its electrons could fill whole bands, but these overlap the next by at least 1.96 eV."]}, "run_times": {"relaxation_and_ground_state": ["The learned potential PET-MAD, first guess at the structure, which DFT may not use (14 atoms): 12 s on 4 vCPUs (AMD EPYC).", "r²SCAN single point, 3 runs (14 atoms): from 10 s (36 k-points, spin-polarised) to 13 s (144 k-points, light settings) on 4 vCPUs (AMD EPYC), summing to 33 s.", "r²SCAN single point, 9 runs: from 5 s (14 atoms, 144 k-points, spin-polarised, light settings) to 13 s (28 atoms, 72 k-points, spin-polarised, light settings) on 16 vCPUs (AMD EPYC), summing to 87 s.", "r²SCAN relaxation (14 atoms, 162 k-points, 8 steps): 11 s on 16 vCPUs (AMD EPYC).", "r²SCAN single point with band energies (14 atoms, 200 k-points, bands at 253 k-points): 16 s on 16 vCPUs (Intel Xeon).", "r²SCAN single point with density of states (14 atoms, 98 k-points, 784-point k-mesh for the density of states): 12 s on 16 vCPUs (AMD EPYC).", "r²SCAN+SOC single point with density of states (14 atoms, 98 k-points, 784-point k-mesh for the density of states): 44 s on 16 vCPUs (AMD EPYC).", "Together these used 48 vCPU-minutes."]}}